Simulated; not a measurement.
{"series": "The ions of MoO2ClX, in the gas", "what_changes": "the ligand X", "about": "These values are gathered from the members' own records, and the series may have further members that aren't given here. A pair of members is compared in the methods that have both. The methods disagree on it if two put it in opposite orders, each by more than any stated margin, and it's otherwise too close to tell if one is within that margin. Signs are counted likewise. A percentage is null where the mean size is within the margin. Agreement between methods doesn't show that they're right.", "quantities": [{"quantity": "the vertical ionisation energy, in eV", "methods_and_checks": ["Single points in PySCF, in a triple-zeta basis with diffuse functions (quadruple zeta for CCSD(T)), on ωB97X-D3(BJ) structures, with a shared spin–orbit shift and, unless the value is vertical, zero-point energy. A member may never have been made. The check that follows covers only the members that are marked as within it. On 24 measured vertical ionisation energies of transition metals' compounds (d⁰ and d¹⁰ halides and oxides, metallocenes and two carbonyls), ωB97M-V is off by a mean of 0.22 eV (2.3%), which passes the limit of 5% that was set beforehand, as do its trends."], "members": [{"member": "MoO2HCl (X = H)", "note": "In the reference determinant of B2GP-PLYP-D3(BJ), MoO2HCl⁺ at the neutral's structure is a mixture of spins (⟨S²⟩ is 0.96, against 0.75 for a pure doublet), which makes B2GP-PLYP-D3(BJ) less sure.", "ωB97M-V": 12.04, "PBE0-D3(BJ)": 11.85, "r²SCAN-D4": 11.74, "B2GP-PLYP-D3(BJ)": 12.54, "CCSD(T)": 12.16}, {"member": "MoO2MeCl (X = Me)", "note": "In the reference determinant of B2GP-PLYP-D3(BJ), MoO2MeCl⁺ at the neutral's structure is a mixture of spins (⟨S²⟩ is 1.04, against 0.75 for a pure doublet), which makes B2GP-PLYP-D3(BJ) less sure.", "ωB97M-V": 11.48, "PBE0-D3(BJ)": 11.27, "r²SCAN-D4": 11.06, "B2GP-PLYP-D3(BJ)": 11.86, "CCSD(T)": 11.37}, {"member": "MoO2EtCl (X = Et)", "ωB97M-V": 10.69, "PBE0-D3(BJ)": 10.51, "r²SCAN-D4": 10.28, "B2GP-PLYP-D3(BJ)": 10.48, "CCSD(T)": 10.62}, {"member": "MoO2FCl (X = F)", "note": "In the reference determinant of B2GP-PLYP-D3(BJ), MoO2FCl⁺ at the neutral's structure is a mixture of spins (⟨S²⟩ is 0.97, against 0.75 for a pure doublet), which makes B2GP-PLYP-D3(BJ) less sure.", "ωB97M-V": 12.25, "PBE0-D3(BJ)": 12.04, "r²SCAN-D4": 11.87, "B2GP-PLYP-D3(BJ)": 12.76, "CCSD(T)": 12.38}, {"member": "MoO2ClBr (X = Br)", "ωB97M-V": 11.45, "PBE0-D3(BJ)": 11.36, "r²SCAN-D4": 11.18, "B2GP-PLYP-D3(BJ)": 11.39, "CCSD(T)": 11.42}, {"member": "MoO2ClI (X = I)", "ωB97M-V": 10.3, "PBE0-D3(BJ)": 10.34, "r²SCAN-D4": 10.29, "B2GP-PLYP-D3(BJ)": 10.25, "CCSD(T)": 10.29}, {"member": "MoO2Cl(NH2) (X = NH2, amido)", "ωB97M-V": 10.95, "PBE0-D3(BJ)": 10.73, "r²SCAN-D4": 10.56, "B2GP-PLYP-D3(BJ)": 10.81, "CCSD(T)": 10.85}, {"member": "MoO2Cl(NMe2) (X = NMe2, dimethylamido)", "ωB97M-V": 9.64, "PBE0-D3(BJ)": 9.49, "r²SCAN-D4": 9.33, "B2GP-PLYP-D3(BJ)": 9.58, "CCSD(T)": 9.68}, {"member": "MoO2Cl(NEtMe) (X = NEtMe, ethylmethylamido)", "ωB97M-V": 9.51, "PBE0-D3(BJ)": 9.34, "r²SCAN-D4": 9.18, "B2GP-PLYP-D3(BJ)": 9.44}, {"member": "MoO2Cl(NEt2) (X = NEt2, diethylamido)", "ωB97M-V": 9.4, "PBE0-D3(BJ)": 9.22, "r²SCAN-D4": 9.07, "B2GP-PLYP-D3(BJ)": 9.33}, {"member": "MoO2Cl(OH) (X = OH, hydroxo)", "note": "In the reference determinant of B2GP-PLYP-D3(BJ), MoO2Cl(OH)⁺ at the neutral's structure is a mixture of spins (⟨S²⟩ is 0.96, against 0.75 for a pure doublet), which makes B2GP-PLYP-D3(BJ) less sure.", "ωB97M-V": 11.77, "PBE0-D3(BJ)": 11.55, "r²SCAN-D4": 11.37, "B2GP-PLYP-D3(BJ)": 12.23, "CCSD(T)": 11.88}, {"member": "MoO2Cl(OMe) (X = OMe, methoxo)", "note": "In the reference determinant of B2GP-PLYP-D3(BJ), MoO2Cl(OMe)⁺ at the neutral's structure is a mixture of spins (⟨S²⟩ is 0.95, against 0.75 for a pure doublet), which makes B2GP-PLYP-D3(BJ) less sure.", "ωB97M-V": 11.46, "PBE0-D3(BJ)": 11.17, "r²SCAN-D4": 10.89, "B2GP-PLYP-D3(BJ)": 11.72, "CCSD(T)": 11.5}, {"member": "MoO2Cl(OEt) (X = OEt, ethoxo)", "note": "In the reference determinant of B2GP-PLYP-D3(BJ), MoO2Cl(OEt)⁺ at the neutral's structure is a mixture of spins (⟨S²⟩ is 0.95, against 0.75 for a pure doublet), which makes B2GP-PLYP-D3(BJ) less sure.", "ωB97M-V": 11.29, "PBE0-D3(BJ)": 11.0, "r²SCAN-D4": 10.73, "B2GP-PLYP-D3(BJ)": 11.54, "CCSD(T)": 11.31}, {"member": "MoO2Cl(OiPr) (X = OiPr, isopropoxo)", "note": "In the reference determinant of B2GP-PLYP-D3(BJ), MoO2Cl(OiPr)⁺ at the neutral's structure is a mixture of spins (⟨S²⟩ is 0.94, against 0.75 for a pure doublet), which makes B2GP-PLYP-D3(BJ) less sure.", "ωB97M-V": 11.11, "PBE0-D3(BJ)": 10.8, "r²SCAN-D4": 10.53, "B2GP-PLYP-D3(BJ)": 11.36}, {"member": "MoO2Cl(OtBu) (X = OtBu, tert-butoxo)", "note": "In the reference determinant of B2GP-PLYP-D3(BJ), MoO2Cl(OtBu)⁺ at the neutral's structure is a mixture of spins (⟨S²⟩ is 0.93, against 0.75 for a pure doublet), which makes B2GP-PLYP-D3(BJ) less sure.", "ωB97M-V": 10.97, "PBE0-D3(BJ)": 10.66, "r²SCAN-D4": 10.37, "B2GP-PLYP-D3(BJ)": 11.24}], "agreement": {"margin": 0.05, "all methods": {"on_each_member's_sign": {"agree": 15, "disagree": 0}, "on_each_pair's_order": {"agree": 97, "disagree": 5, "too_close_to_tell": 3}}, "PBE0-D3(BJ) against ωB97M-V": {"on_each_member's_sign": {"agree": 15, "disagree": 0}, "on_each_pair's_order": {"agree": 101, "disagree": 0, "too_close_to_tell": 4}, "mean_difference": -0.199, "mean_absolute_difference_as_percent_of_the_mean_size": 1.9, "mean_absolute_difference_in_changes_between_members_as_percent_of_their_mean_size": 9.6}, "r²SCAN-D4 against ωB97M-V": {"on_each_member's_sign": {"agree": 15, "disagree": 0}, "on_each_pair's_order": {"agree": 99, "disagree": 0, "too_close_to_tell": 6}, "mean_difference": -0.391, "mean_absolute_difference_as_percent_of_the_mean_size": 3.6, "mean_absolute_difference_in_changes_between_members_as_percent_of_their_mean_size": 16.2}, "B2GP-PLYP-D3(BJ) against ωB97M-V": {"on_each_member's_sign": {"agree": 15, "disagree": 0}, "on_each_pair's_order": {"agree": 99, "disagree": 1, "too_close_to_tell": 5}, "mean_difference": 0.148, "mean_absolute_difference_as_percent_of_the_mean_size": 2.2, "mean_absolute_difference_in_changes_between_members_as_percent_of_their_mean_size": 28.2}, "CCSD(T) against ωB97M-V": {"on_each_member's_sign": {"agree": 11, "disagree": 0}, "on_each_pair's_order": {"agree": 52, "disagree": 0, "too_close_to_tell": 3}, "mean_difference": 0.0127, "mean_absolute_difference_as_percent_of_the_mean_size": 0.6, "mean_absolute_difference_in_changes_between_members_as_percent_of_their_mean_size": 11.5}}}, {"quantity": "the adiabatic ionisation energy, in eV", "methods_and_checks": ["Single points in PySCF, in a triple-zeta basis with diffuse functions (quadruple zeta for CCSD(T)), on ωB97X-D3(BJ) structures, with a shared spin–orbit shift and, unless the value is vertical, zero-point energy. A member may never have been made. Each ion has the lowest form that any start reached. Other isomers weren't searched for, and may lie lower. The check that follows covers only the members that are marked as within it. On 23 measured adiabatic ionisation energies of transition metals' compounds (small oxides, carbonyls, Cp compounds and three monofluorides), ωB97M-V is off by a mean of 0.22 eV (2.9%), which passes the limit of 5% that was set beforehand, as do its trends."], "members": [{"member": "MoO2HCl (X = H)", "note": "MoO2HCl⁺ has 1 stretched or broken Mo–H bond (2.65 Å) and 1 new O–H contact at a bonding distance (0.97 Å). So this value isn't comparable with an intact ion's.", "ωB97M-V": 8.74, "PBE0-D3(BJ)": 8.74, "r²SCAN-D4": 8.89, "B2GP-PLYP-D3(BJ)": 9.05, "CCSD(T)": 9.02}, {"member": "MoO2MeCl (X = Me)", "note": "MoO2MeCl⁺ has 1 new O–C contact at a bonding distance (1.45 Å). So this value isn't comparable with an intact ion's.", "ωB97M-V": 9.28, "PBE0-D3(BJ)": 9.28, "r²SCAN-D4": 9.44, "B2GP-PLYP-D3(BJ)": 9.55, "CCSD(T)": 9.52}, {"member": "MoO2EtCl (X = Et)", "ωB97M-V": 9.93, "PBE0-D3(BJ)": 9.8, "r²SCAN-D4": 9.65, "B2GP-PLYP-D3(BJ)": 9.76, "CCSD(T)": 9.94}, {"member": "MoO2FCl (X = F)", "note": "In the reference determinant of B2GP-PLYP-D3(BJ), MoO2FCl⁺ is a mixture of spins (⟨S²⟩ is 0.91, against 0.75 for a pure doublet), which makes B2GP-PLYP-D3(BJ) less sure.", "ωB97M-V": 11.87, "PBE0-D3(BJ)": 11.7, "r²SCAN-D4": 11.59, "B2GP-PLYP-D3(BJ)": 12.24, "CCSD(T)": 12.01}, {"member": "MoO2ClBr (X = Br)", "ωB97M-V": 11.12, "PBE0-D3(BJ)": 11.16, "r²SCAN-D4": 11.13, "B2GP-PLYP-D3(BJ)": 11.11, "CCSD(T)": 11.13}, {"member": "MoO2ClI (X = I)", "note": "The spin–orbit shift, which is only rough for a transition metal's ions, is 0.31 eV for this value.", "ωB97M-V": 10.02, "PBE0-D3(BJ)": 10.1, "r²SCAN-D4": 10.11, "B2GP-PLYP-D3(BJ)": 10.03, "CCSD(T)": 10.04}, {"member": "MoO2Cl(NH2) (X = NH2, amido)", "ωB97M-V": 10.36, "PBE0-D3(BJ)": 10.27, "r²SCAN-D4": 10.18, "B2GP-PLYP-D3(BJ)": 10.22, "CCSD(T)": 10.31}, {"member": "MoO2Cl(NMe2) (X = NMe2, dimethylamido)", "ωB97M-V": 9.08, "PBE0-D3(BJ)": 8.98, "r²SCAN-D4": 8.89, "B2GP-PLYP-D3(BJ)": 9.07, "CCSD(T)": 9.18}, {"member": "MoO2Cl(NEtMe) (X = NEtMe, ethylmethylamido)", "note": "In ωB97M-V the form found of MoO2Cl(NEtMe)⁺ lies 0.19 eV above MoO2Cl and NEtMe⁺ (rearranged), so it's at best metastable, and a loose complex of those would be lower.", "ωB97M-V": 8.91, "PBE0-D3(BJ)": 8.81, "r²SCAN-D4": 8.72, "B2GP-PLYP-D3(BJ)": 8.92}, {"member": "MoO2Cl(NEt2) (X = NEt2, diethylamido)", "note": "In ωB97M-V the form found of MoO2Cl(NEt2)⁺ lies 0.16 eV above MoO2Cl and NEt2⁺ (rearranged), so it's at best metastable, and a loose complex of those would be lower.", "ωB97M-V": 8.81, "PBE0-D3(BJ)": 8.7, "r²SCAN-D4": 8.6, "B2GP-PLYP-D3(BJ)": 8.81}, {"member": "MoO2Cl(OH) (X = OH, hydroxo)", "ωB97M-V": 11.26, "PBE0-D3(BJ)": 11.11, "r²SCAN-D4": 11.03, "B2GP-PLYP-D3(BJ)": 11.52, "CCSD(T)": 11.42}, {"member": "MoO2Cl(OMe) (X = OMe, methoxo)", "ωB97M-V": 10.75, "PBE0-D3(BJ)": 10.64, "r²SCAN-D4": 10.56, "B2GP-PLYP-D3(BJ)": 10.78, "CCSD(T)": 10.87}, {"member": "MoO2Cl(OEt) (X = OEt, ethoxo)", "note": "In ωB97M-V the form found of MoO2Cl(OEt)⁺ lies 0.09 eV above MoO2Cl and OEt⁺ (rearranged), so it's at best metastable, and a loose complex of those would be lower.", "ωB97M-V": 10.43, "PBE0-D3(BJ)": 10.28, "r²SCAN-D4": 10.18, "B2GP-PLYP-D3(BJ)": 10.48, "CCSD(T)": 10.59}, {"member": "MoO2Cl(OiPr) (X = OiPr, isopropoxo)", "note": "In ωB97M-V the form found of MoO2Cl(OiPr)⁺ lies 0.47 eV above MoO2Cl and OiPr⁺ (rearranged), so it's at best metastable, and a loose complex of those would be lower.", "ωB97M-V": 10.23, "PBE0-D3(BJ)": 10.1, "r²SCAN-D4": 9.97, "B2GP-PLYP-D3(BJ)": 10.19}, {"member": "MoO2Cl(OtBu) (X = OtBu, tert-butoxo)", "ωB97M-V": 10.04, "PBE0-D3(BJ)": 9.9, "r²SCAN-D4": 9.76, "B2GP-PLYP-D3(BJ)": 10.01}], "agreement": {"margin": 0.05, "all methods": {"on_each_member's_sign": {"agree": 15, "disagree": 0}, "on_each_pair's_order": {"agree": 97, "disagree": 4, "too_close_to_tell": 4}}, "PBE0-D3(BJ) against ωB97M-V": {"on_each_member's_sign": {"agree": 15, "disagree": 0}, "on_each_pair's_order": {"agree": 100, "disagree": 0, "too_close_to_tell": 5}, "mean_difference": -0.084, "mean_absolute_difference_as_percent_of_the_mean_size": 1.0, "mean_absolute_difference_in_changes_between_members_as_percent_of_their_mean_size": 7.5}, "r²SCAN-D4 against ωB97M-V": {"on_each_member's_sign": {"agree": 15, "disagree": 0}, "on_each_pair's_order": {"agree": 98, "disagree": 4, "too_close_to_tell": 3}, "mean_difference": -0.142, "mean_absolute_difference_as_percent_of_the_mean_size": 2.0, "mean_absolute_difference_in_changes_between_members_as_percent_of_their_mean_size": 15.1}, "B2GP-PLYP-D3(BJ) against ωB97M-V": {"on_each_member's_sign": {"agree": 15, "disagree": 0}, "on_each_pair's_order": {"agree": 100, "disagree": 2, "too_close_to_tell": 3}, "mean_difference": 0.0607, "mean_absolute_difference_as_percent_of_the_mean_size": 1.1, "mean_absolute_difference_in_changes_between_members_as_percent_of_their_mean_size": 16.1}, "CCSD(T) against ωB97M-V": {"on_each_member's_sign": {"agree": 11, "disagree": 0}, "on_each_pair's_order": {"agree": 55, "disagree": 0}, "mean_difference": 0.108, "mean_absolute_difference_as_percent_of_the_mean_size": 1.1, "mean_absolute_difference_in_changes_between_members_as_percent_of_their_mean_size": 10.5}}}, {"quantity": "the adiabatic electron affinity, in eV", "methods_and_checks": ["Single points in PySCF, in a triple-zeta basis with diffuse functions (quadruple zeta for CCSD(T)), on ωB97X-D3(BJ) structures, with a shared spin–orbit shift and, unless the value is vertical, zero-point energy. A member may never have been made. Each ion has the lowest form that any start reached. Other isomers weren't searched for, and may lie lower. The check that follows covers only the members that are marked as within it. On 36 measured adiabatic electron affinities of transition metals' compounds (mostly oxides and carbonyls, with only two halides), ωB97M-V is off by a mean of 0.20 eV (9.8%), which passes the limit of 12% that was set beforehand, as do its trends."], "members": [{"member": "MoO2HCl (X = H)", "ωB97M-V": 2.59, "PBE0-D3(BJ)": 2.46, "r²SCAN-D4": 2.32, "B2GP-PLYP-D3(BJ)": 2.24, "CCSD(T)": 2.4}, {"member": "MoO2MeCl (X = Me)", "ωB97M-V": 2.29, "PBE0-D3(BJ)": 2.12, "r²SCAN-D4": 1.97, "B2GP-PLYP-D3(BJ)": 1.93, "CCSD(T)": 2.11}, {"member": "MoO2EtCl (X = Et)", "ωB97M-V": 2.27, "PBE0-D3(BJ)": 2.1, "r²SCAN-D4": 1.96, "B2GP-PLYP-D3(BJ)": 1.91, "CCSD(T)": 2.09}, {"member": "MoO2FCl (X = F)", "ωB97M-V": 2.5, "PBE0-D3(BJ)": 2.32, "r²SCAN-D4": 2.13, "B2GP-PLYP-D3(BJ)": 2.12, "CCSD(T)": 2.3}, {"member": "MoO2ClBr (X = Br)", "ωB97M-V": 2.84, "PBE0-D3(BJ)": 2.64, "r²SCAN-D4": 2.45, "B2GP-PLYP-D3(BJ)": 2.41, "CCSD(T)": 2.63}, {"member": "MoO2ClI (X = I)", "ωB97M-V": 2.95, "PBE0-D3(BJ)": 2.73, "r²SCAN-D4": 2.54, "B2GP-PLYP-D3(BJ)": 2.48, "CCSD(T)": 2.7}, {"member": "MoO2Cl(NH2) (X = NH2, amido)", "note": "MoO2Cl(NH2)⁻ keeps 1 imaginary mode, of up to 94i cm⁻¹, which pushing the atoms that way didn't remove.", "ωB97M-V": 1.98, "PBE0-D3(BJ)": 1.81, "r²SCAN-D4": 1.65, "B2GP-PLYP-D3(BJ)": 1.61, "CCSD(T)": 1.81}, {"member": "MoO2Cl(NMe2) (X = NMe2, dimethylamido)", "ωB97M-V": 1.8, "PBE0-D3(BJ)": 1.62, "r²SCAN-D4": 1.45, "B2GP-PLYP-D3(BJ)": 1.36, "CCSD(T)": 1.56}, {"member": "MoO2Cl(NEtMe) (X = NEtMe, ethylmethylamido)", "ωB97M-V": 1.79, "PBE0-D3(BJ)": 1.61, "r²SCAN-D4": 1.44, "B2GP-PLYP-D3(BJ)": 1.35}, {"member": "MoO2Cl(NEt2) (X = NEt2, diethylamido)", "ωB97M-V": 1.79, "PBE0-D3(BJ)": 1.61, "r²SCAN-D4": 1.45, "B2GP-PLYP-D3(BJ)": 1.35}, {"member": "MoO2Cl(OH) (X = OH, hydroxo)", "ωB97M-V": 2.23, "PBE0-D3(BJ)": 2.07, "r²SCAN-D4": 1.91, "B2GP-PLYP-D3(BJ)": 1.87, "CCSD(T)": 2.06}, {"member": "MoO2Cl(OMe) (X = OMe, methoxo)", "ωB97M-V": 2.07, "PBE0-D3(BJ)": 1.9, "r²SCAN-D4": 1.72, "B2GP-PLYP-D3(BJ)": 1.67, "CCSD(T)": 1.87}, {"member": "MoO2Cl(OEt) (X = OEt, ethoxo)", "ωB97M-V": 2.08, "PBE0-D3(BJ)": 1.9, "r²SCAN-D4": 1.73, "B2GP-PLYP-D3(BJ)": 1.67, "CCSD(T)": 1.88}, {"member": "MoO2Cl(OiPr) (X = OiPr, isopropoxo)", "ωB97M-V": 2.03, "PBE0-D3(BJ)": 1.84, "r²SCAN-D4": 1.67, "B2GP-PLYP-D3(BJ)": 1.61}, {"member": "MoO2Cl(OtBu) (X = OtBu, tert-butoxo)", "ωB97M-V": 2.03, "PBE0-D3(BJ)": 1.84, "r²SCAN-D4": 1.67, "B2GP-PLYP-D3(BJ)": 1.6}], "agreement": {"margin": 0.05, "all methods": {"on_each_member's_sign": {"agree": 15, "disagree": 0}, "on_each_pair's_order": {"agree": 91, "disagree": 0, "too_close_to_tell": 14}}, "PBE0-D3(BJ) against ωB97M-V": {"on_each_member's_sign": {"agree": 15, "disagree": 0}, "on_each_pair's_order": {"agree": 91, "disagree": 0, "too_close_to_tell": 14}, "mean_difference": -0.178, "mean_absolute_difference_as_percent_of_the_mean_size": 8.0, "mean_absolute_difference_in_changes_between_members_as_percent_of_their_mean_size": 5.0}, "r²SCAN-D4 against ωB97M-V": {"on_each_member's_sign": {"agree": 15, "disagree": 0}, "on_each_pair's_order": {"agree": 92, "disagree": 0, "too_close_to_tell": 13}, "mean_difference": -0.345, "mean_absolute_difference_as_percent_of_the_mean_size": 15.6, "mean_absolute_difference_in_changes_between_members_as_percent_of_their_mean_size": 9.1}, "B2GP-PLYP-D3(BJ) against ωB97M-V": {"on_each_member's_sign": {"agree": 15, "disagree": 0}, "on_each_pair's_order": {"agree": 92, "disagree": 0, "too_close_to_tell": 13}, "mean_difference": -0.404, "mean_absolute_difference_as_percent_of_the_mean_size": 18.2, "mean_absolute_difference_in_changes_between_members_as_percent_of_their_mean_size": 10.7}, "CCSD(T) against ωB97M-V": {"on_each_member's_sign": {"agree": 11, "disagree": 0}, "on_each_pair's_order": {"agree": 51, "disagree": 0, "too_close_to_tell": 4}, "mean_difference": -0.199, "mean_absolute_difference_as_percent_of_the_mean_size": 8.6, "mean_absolute_difference_in_changes_between_members_as_percent_of_their_mean_size": 7.0}}}, {"quantity": "the peak of the total cross section for ionisation by electrons, in Å²", "methods_and_checks": ["The binary-encounter-Bethe (BEB) model, on PySCF's Hartree–Fock orbitals with its threshold moved to DFT's ionisation energy, or on G₀W₀'s levels from ωB97X-D3(BJ). Both have core potentials beyond Ne. On 1 measured peak cross section of a transition metal's compound, BEB on Hartree–Fock's levels is off by 0.30 Å² (2.0%), but that is too few to judge."], "members": [{"member": "MoO2HCl (X = H)", "BEB on Hartree–Fock's levels": 9.23, "BEB on G₀W₀'s levels": 10.7}, {"member": "MoO2MeCl (X = Me)", "BEB on Hartree–Fock's levels": 11.6, "BEB on G₀W₀'s levels": 13.6}, {"member": "MoO2EtCl (X = Et)", "BEB on Hartree–Fock's levels": 14.0, "BEB on G₀W₀'s levels": 16.4}, {"member": "MoO2FCl (X = F)", "BEB on Hartree–Fock's levels": 9.36, "BEB on G₀W₀'s levels": 11.0}, {"member": "MoO2ClBr (X = Br)", "BEB on Hartree–Fock's levels": 12.2, "BEB on G₀W₀'s levels": 14.0}, {"member": "MoO2ClI (X = I)", "BEB on Hartree–Fock's levels": 13.4, "BEB on G₀W₀'s levels": 15.2}, {"member": "MoO2Cl(NH2) (X = NH2, amido)", "BEB on Hartree–Fock's levels": 11.2, "BEB on G₀W₀'s levels": 13.3}, {"member": "MoO2Cl(NMe2) (X = NMe2, dimethylamido)", "BEB on Hartree–Fock's levels": 16.0, "BEB on G₀W₀'s levels": 18.7}, {"member": "MoO2Cl(NEtMe) (X = NEtMe, ethylmethylamido)", "BEB on Hartree–Fock's levels": 18.3, "BEB on G₀W₀'s levels": 21.5}, {"member": "MoO2Cl(NEt2) (X = NEt2, diethylamido)", "BEB on Hartree–Fock's levels": 20.7, "BEB on G₀W₀'s levels": 24.2}, {"member": "MoO2Cl(OH) (X = OH, hydroxo)", "BEB on Hartree–Fock's levels": 10.4, "BEB on G₀W₀'s levels": 12.3}, {"member": "MoO2Cl(OMe) (X = OMe, methoxo)", "BEB on Hartree–Fock's levels": 12.6, "BEB on G₀W₀'s levels": 14.9}, {"member": "MoO2Cl(OEt) (X = OEt, ethoxo)", "BEB on Hartree–Fock's levels": 14.9, "BEB on G₀W₀'s levels": 17.6}, {"member": "MoO2Cl(OiPr) (X = OiPr, isopropoxo)", "BEB on Hartree–Fock's levels": 17.3, "BEB on G₀W₀'s levels": 20.3}, {"member": "MoO2Cl(OtBu) (X = OtBu, tert-butoxo)", "BEB on Hartree–Fock's levels": 19.6, "BEB on G₀W₀'s levels": 23.0}], "agreement": {"BEB on G₀W₀'s levels against BEB on Hartree–Fock's levels": {"on_each_member's_sign": {"agree": 15, "disagree": 0}, "on_each_pair's_order": {"agree": 105, "disagree": 0}, "mean_difference": 2.39, "mean_absolute_difference_as_percent_of_the_mean_size": 17.0, "mean_absolute_difference_in_changes_between_members_as_percent_of_their_mean_size": 18.0}}}, {"quantity": "the mean static electronic polarisability, in Å³", "methods_and_checks": ["ωB97M-V without its VV10 term, in PySCF, with all electrons in x2c-TZVPPall and diffuse functions. The polarisability is the electronic part alone, from the dipole in small static fields. The check that follows covers only the members that are marked as within it. On 16 measured polarisabilities (of hydrides, halides, three metallocenes and OsO4), ωB97M-V is off by a mean of 0.31 Å³ (3.6%), which passes the limit of 6% that was set beforehand, as do its trends."], "members": [{"member": "MoO2HCl (X = H)", "ωB97M-V": 8.71}, {"member": "MoO2MeCl (X = Me)", "ωB97M-V": 10.6}, {"member": "MoO2EtCl (X = Et)", "ωB97M-V": 12.5}, {"member": "MoO2FCl (X = F)", "ωB97M-V": 8.37}, {"member": "MoO2ClBr (X = Br)", "ωB97M-V": 11.8}, {"member": "MoO2ClI (X = I)", "ωB97M-V": 13.8}, {"member": "MoO2Cl(NH2) (X = NH2, amido)", "ωB97M-V": 10.1}, {"member": "MoO2Cl(NMe2) (X = NMe2, dimethylamido)", "ωB97M-V": 14.1}, {"member": "MoO2Cl(NEtMe) (X = NEtMe, ethylmethylamido)", "ωB97M-V": 15.9}, {"member": "MoO2Cl(NEt2) (X = NEt2, diethylamido)", "ωB97M-V": 17.6}, {"member": "MoO2Cl(OH) (X = OH, hydroxo)", "ωB97M-V": 9.17}, {"member": "MoO2Cl(OMe) (X = OMe, methoxo)", "ωB97M-V": 11.2}, {"member": "MoO2Cl(OEt) (X = OEt, ethoxo)", "ωB97M-V": 12.9}, {"member": "MoO2Cl(OiPr) (X = OiPr, isopropoxo)", "ωB97M-V": 14.7}, {"member": "MoO2Cl(OtBu) (X = OtBu, tert-butoxo)", "ωB97M-V": 16.6}]}]}